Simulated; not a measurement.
{"formula": "Rb2GaPuBr6", "space_group": "P2_1/c", "property": "magnetic ordering temperature, exchange couplings and magnons", "method": {"name": "r²SCAN+U (U = 1 eV on Pu) fit to collinear orders' energies, with a classical Monte Carlo", "program": "The DFT code and UppASD 6.0.2", "known_error": "Our tests had too few crystals with such spins to give its error."}, "notes": ["These values belong to the calculated collinear order, which may well not be the real one, and another order would have others.", "The couplings are from the energies of collinear orders, with the relaxed crystal held. 13 runs were made, in cells of up to 40 atoms. The k-meshes have 8 to 18 points.", "The Curie–Weiss temperature is much rougher than an ordering temperature, and can have the wrong sign where couplings compete.", "With the same couplings, quantum spins S would have mean-field and Curie–Weiss temperatures (S + 1)/S times as large as these classical ones.", "With a U the couplings and magnons may still be too strong. Classical spins order too low, which can hide that in the temperature.", "The remaining notes are on the crystal's structure and ground state.", "With spin–orbit coupling a gap in r²SCAN+U is usually too narrow, so it needn't be nearer the real one than the gap without.", "r²SCAN+U can choose the wrong magnetic order, or give one to a crystal that really has none."], "caution": "Some of these results are doubtful; see the notes after them.", "values": {"neel_temperature_K": null}, "structure": {"cell": {"a": 7.816, "b": 8.421, "c": 13.647, "beta": 123.59}, "sites": [["Rb", "4e", 0.2181, 0.0813, 0.7489], ["Ga", "2a", 0, 0, 0], ["Pu", "2d", 0.5, 0, 0.5], ["Br", "4e", 0.1473, 0.1854, 0.4502], ["Br", "4e", 0.2706, 0.7086, 0.4485], ["Br", "4e", 0.3613, 0.0276, 0.2571]], "relaxed_in": "r²SCAN+U (U = 1 eV on Pu)", "starting_structure": "a calculated one from the Alexandria database"}, "ground_state": {"method": "r²SCAN+U", "program": "dft", "energy_above_hull_meV_per_atom": 55, "magnetic_order": "antiferromagnetic", "kind_of_order_is_decided_in_this_method": false}, "notes_on_the_results": {"notes": ["The fit is too poor for any of the figures below to be given as a value. Such a misfit comes from couplings of more than two spins, from orbitals that are filled differently in different orders, or from longer couplings than could be fitted.", "They are fitted to E = −Σ J e·e over pairs of unit vectors, so a positive J favours parallel spins. There are 4 couplings, out to 8.4 Å, which take in those of longer bonds. Of the couplings, 3 are too small to tell from none, and taken as none. The fit misses the energies by 0.08 meV per spin, where those energies span 0.32 meV per spin. The spins are Pu 5.0 μB, by the orders' net moments. Spin–orbit coupling is left out, and the functional describes the f moments of Pu badly, so what follows may be far from the truth.", "The chief couplings in meV, each with the first atom's number of such neighbours and how their spins lie: Pu–Pu −0.04 (4 at 8.15 Å, opposed).", "All of one atom's couplings add up to: Pu +0.17 meV. In such a sum each counts as positive where it favours this order. In the model, parallel spins lie 0.17 meV per spin above this order, with the structure held.", "In the model this order is stable against every small turn, so no spiral, canting or other order lies lower.", "In a classical Monte Carlo (UppASD) it orders at 0.28 K, against 0.65 K in mean field. In one direction its order has next to no stiffness, since its layers or chains are hardly coupled or since couplings cancel, and a lone layer or chain of such spins never quite orders. So the Monte Carlo's figure is only an estimate: the temperature at which the order spreads across the finite sample that was simulated, or across one of its layers. Whether and where the real crystal orders would depend on its anisotropy and on quantum fluctuations, which are left out. The Curie–Weiss temperature is −0.65 K for these classical spins.", "Magnons, by UppASD's linear spin-wave theory without anisotropy: their band is 0.07 meV wide, and long waves travel at 0.07 km/s in the fastest direction. The long waves' speed in the slowest direction couldn't be settled. But the long waves depend too much on distant couplings for that to be given as a value.", "The remaining notes are on the crystal's structure and ground state.", "The ground state's moments on plutonium are the spins alone, without the orbital moments that spin–orbit coupling brings. The real moments on plutonium, and their order, may be quite different, or they may vanish.", "The magnetic order is undecided, since the lowest states are too close to rank with confidence. The spins lie 7.8 Å or more apart and hardly couple, so they would be paramagnetic at all but the lowest temperatures.", "The gap depends on the order: in r²SCAN+U and on the same k-points, another state, with a net moment of 5.0 μB per formula unit, has a gap that is 0.16 eV narrower.", "The ground state's band edges weren't searched for again with spin–orbit coupling, so its gap with that may be too wide."]}, "run_times": {"this_property": ["r²SCAN+U single point, 13 runs (spin-polarised): from 61 s (20 atoms, 18 k-points) to 4.9 min (40 atoms, 8 k-points) on 16 vCPUs (Intel Xeon), summing to 30 min.", "UppASD, classical Heisenberg Monte Carlo temperature scan with the model's ground state and spin waves (4 spins and 8 couplings per cell, supercells of some thousands of spins): 33 s on 16 vCPUs (AMD EPYC).", "Together these used 8.1 vCPU-hours."]}}